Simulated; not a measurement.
{"formula": "KBa2Ni2F9", "space_group": "R3m", "property": "band gap", "method": {"name": "HSE06, without phonons or spin–orbit coupling", "program": "dft", "known_error": "In our tests on 44 magnetic insulators of 3d metals, HSE06 missed the measured gap, mostly an edge of absorption, by 0.7 eV on average, and was usually too wide."}, "notes": ["The least direct gap is taken within one spin.", "Excitations within a partly filled d shell can absorb light far below this gap.", "Coordinates of k are in the reciprocal axes of the conventional cell.", "The remaining notes are on the crystal's structure and ground state.", "r²SCAN+U can choose the wrong magnetic order, or give one to a crystal that really has none."], "values": {"band_gap_eV": 6.38, "gap_type": "between opposite spins", "valence_top_at": "zone-boundary point k = (0.5, 0, 0.5)", "conduction_bottom_at": "zone-boundary point k = (0.5, 0, 0.5)", "least_direct_gap_eV": 6.4, "least_direct_gap_at": "zone-boundary point k = (0.5, 0, 0.5)", "sizes_of_the_largest_moments_within_atomic_spheres_μB": {"Ni": 1.74}}, "structure": {"cell": {"a": 5.754, "c": 20.759}, "sites": [["K", "3a", 0, 0, 0], ["Ba", "3a", 0, 0, 0.2134], ["Ba", "3a", 0, 0, 0.4195], ["Ni", "3a", 0, 0, 0.6058], ["Ni", "3a", 0, 0, 0.8211], ["F", "9b", 0.1624, 0.8376, 0.3183], ["F", "9b", 0.1635, 0.8365, 0.5441], ["F", "9b", 0.1696, 0.8304, 0.7737]], "relaxed_in": "r²SCAN+U (U = 2.4 eV on Ni)", "starting_structure": "a calculated one from the Alexandria database"}, "ground_state": {"method": "r²SCAN+U", "program": "dft", "energy_above_hull_meV_per_atom": 9, "band_gap_eV": 5.24, "magnetic_order": "ferrimagnetic"}, "notes_on_the_results": {"notes": ["The valence top is in the spin of the negative moments, and the conduction bottom in the other.", "The remaining notes are on the crystal's structure and ground state.", "Its opposed Ni moments are equal, as in an antiferromagnet, and it counts as ferrimagnetic only because no symmetry relates their sites."]}, "run_times": {"this_property": ["HSE06 single point with band energies (14 atoms, 36 k-points, bands at 2 k-points, spin-polarised): 44 s on 16 vCPUs (Intel Xeon)."]}}